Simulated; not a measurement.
{"fragment": "SiH3CH3", "formula": "SiCH6", "covered_by": "CH3*, 14 in the cell, or 8.9 a nm²", "face": "IrSi(011)", "about": "Part of a network of reactions for the thermal atomic layer deposition of IrSi on itself. The slab was cut from the crystal at rev-vdW-DF2's lattice (a = 5.556, b = 3.295, c = 6.265 Å), and is 7.4 Å thick, with its lowest 50% of atoms held and Si outermost. In rev-vdW-DF2 it had the lowest surface energy, by only 1 to 3%, of 38 endings of 9 low-index faces that aren't polar, each in its smallest cell, at chemical potentials midway between those of the film's equilibria with its two neighbouring solids. In rev-vdW-DF2's tests of this slab with Cl, CO and an adatom, a finer k-mesh than the energies' moved an energy of adsorption by up to 0.03 eV (1.6%), and more held layers by 0.07 eV (4.1%), where the percentages are of those energies' mean size.", "method": "Plane-wave PAW DFT in our DFT code. rev-vdW-DF2 made the structures and vibrations, from starts that learned potentials proposed, and r²SCAN+rVV10, optB88-vdW and RPBE are single points on those structures. optB88-vdW is close kin to rev-vdW-DF2, so their agreement shows little. RPBE has no dispersion, so it binds large fragments too weakly, to the slab and to each other. A star marks what is adsorbed. Energies are electronic, with no zero-point energy unless they say so. PET-MAD ran with D3 dispersion. The slab is Ir48Si48, with its lowest 48 atoms held, in a cell of 1.57 nm² by 27.5 Å, with a dipole correction. Its k-mesh is 2×2 shifted for structures and 2×2 shifted for energies, which are extrapolated from a Gaussian smearing of 0.2 eV. Each energy had a search for lower electronic states. rev-vdW-DF2's also tested for a magnet, and the other methods have spin only where it found one. In a bond or a structure the slab's atoms are marked (s) and the layer's (l), and z is from the slab's highest atom under the layer alone. Atoms count as bonded within 1.22 times the sum of their covalent radii plus 0.1 Å, and hollows of different stacking aren't told apart. Wavenumbers are with the slab held still, so by the reduced mass the stretch of a bond to one of its atoms is too low, by up to about half where that atom is much the lighter. The layer is held still too, so the stretch of a heavy atom's bond to one of its light atoms can be several times too low. The layer's copies are spectators, and whatever the equation names is added to them. Every structure has that same count, which stay whole on the slab but are arranged anew, and its energy is taken against the layer alone, as its own search arranged it, which needn't be the lowest way. What is added can squeeze the spectators into the rest of a small cell, which can cost more than on a wide face at this coverage. Only a metal atom that is added, bare or in a complex, may bond to spectators, and not if one of its ligands is their like. Any other bond to one counts as another species, and so as another step. Whether such a layer would form, or last at a process's temperature, isn't tested here.", "the_layer_alone_in_rev-vdW-DF2": {"copies_by_their_bonds": {"C to 1 Si": 8, "C to 1 Ir": 6}}, "known_errors": ["Against 9 binding energies of H, O and small molecules on Ru, Rh and Ir, derived from measurements, the mean absolute error was 0.33 eV (29% of the mean size) in rev-vdW-DF2, 0.49 (43%) in r²SCAN+rVV10, 0.33 (29%) in optB88-vdW and 0.29 (25%) in RPBE. In rev-vdW-DF2, all of them were too strong. RPBE's error is mostly that of NH₃ and two alkanes, which it binds too weakly or not at all. In rev-vdW-DF2, 7 differences between them of over 0.2 eV (0.61 on average) were 25% off, and 100% had the right sign. So rev-vdW-DF2 missed our pass mark (0.2 eV and 25%, with differences under 50% off and 85% right in sign). Trends between faces are barely tested. No measured case had a halogen, a precursor or a large ligand, or was on Mo or a compound.", "That check is of clean faces. Among spectators only two values were checked, water's binding among O on Ru and CO's barrier to burning among O on Rh (with 0.44 of a layer, against the measured 0.5), and the mean absolute error was 0.18 eV (20% of the mean size) in rev-vdW-DF2, 0.33 (37%) in r²SCAN+rVV10, 0.18 (21%) in optB88-vdW and 0.27 (30%) in RPBE. These are too few for a pass.", "A lower arrangement may exist. A fragment that is no step's reactant has seldom had such a start.", "Of 161 random states and tops on covered faces, a search twice as long from another seed found one lower by over 0.1 eV for 29 (18%), by 1.12 eV at most, and only a higher one for 25. It found one for 1 of the 2 that had none.", "In 14 random cases with no spin in the narrower cells, VASP's r²SCAN+rVV10 gave the saddles' heights over their two ends within 0.008 eV of this program's on average (1.0% of their mean size), and 0.04 eV at worst."], "search": "The learned potential PET-MAD relaxed 56 starts, and then 32 changes to the lowest. The starts brought the free molecule down onto the layer or into a hole in it, or took its poses from the clean face, so a lower form may lie behind a barrier. Another learned potential relaxed the lowest again. DFT relaxed 3 of the proposed structures.", "reaction": "SiH3CH3(g) → SiH3CH3*", "its_energy_eV": {"covered": {"rev-vdW-DF2": -0.25, "r²SCAN+rVV10": -0.27, "optB88-vdW": -0.35, "RPBE": 0.15, "range": "0.50 eV, 196% of their mean size (0.10 eV without RPBE)", "signs": "differ, but only by RPBE's"}, "clean": {"rev-vdW-DF2": -0.39, "r²SCAN+rVV10": -0.49, "optB88-vdW": -0.41, "RPBE": 0.14}}, "rise_from_the_clean_face_eV": {"rev-vdW-DF2": 0.13, "r²SCAN+rVV10": 0.22, "optB88-vdW": 0.06, "RPBE": 0.01, "range": "0.21 eV, 200% of their mean size (0.16 eV without RPBE)", "signs": "too near zero to tell"}, "in_rev-vdW-DF2": {"bonded": "it lies clear of the slab", "bonded_on_the_clean_face": "no bond to the slab", "bonds_to_the_slab_Å": "none, and the nearest contact is 4.58 Å", "own_bonds_Å": {"C1–H2": 1.1, "C1–H3": 1.1, "C1–H4": 1.1, "C1–Si5": 1.88, "Si5–H6": 1.5, "Si5–H7": 1.49, "Si5–H8": 1.49}, "bader_charge_e": 0.0, "bader_charges_e": {"C1": -0.71, "H2": 0.02, "H3": 0.01, "H4": 0.01, "Si5": 2.67, "H6": -0.66, "H7": -0.67, "H8": -0.67}, "work_function_eV": {"the_layer_alone": 4.31, "with_it": 4.32}, "wavenumbers_cm-1": "30 49 50 67 83 126 225 508 514 681 855 858 913 933 938 1241 1409 1411 2152 2153 2157 2947 3024 3026", "to_the_nearest_spectators_Å": ["H4–H(l) 2.37", "H4–H(l) 2.39", "H4–H(l) 2.63"], "structure_Å": "C1 0.00 0.00 4.62; H2 -0.68 0.84 4.83; H3 0.87 0.10 5.28; H4 0.35 0.10 3.58; Si5 -0.86 -1.65 4.90; H6 -2.06 -1.78 4.02; H7 0.06 -2.78 4.60; H8 -1.31 -1.77 6.32; H(l) 1.70 -1.46 2.40; H(l) -1.24 1.02 2.06; H(l) 2.51 0.30 2.10"}, "doubts": ["Some of these results are doubtful; see the notes after them."], "notes_on_the_results": {"doubts": ["On PET-MAD 8 of 40 starts of SiH3CH3* on the clean face broke up, so it may split as it lands. Its state is only the lowest that stayed whole."]}, "run_times": ["a search for a fragment's layers with the learned potential PET-MAD (176 atoms): 4,402 s on 16 vCPUs (AMD EPYC).", "anneals by molecular dynamics, and relaxations with a learned potential, and not DFT (152 atoms): 132 s on one shared H100.", "relaxations with a learned potential, and not DFT, 2 runs (152 to 160 atoms): 1 s each on one shared H100.", "rev-vdW-DF2 relaxation of a slab in our DFT code, 8 runs (152 to 160 atoms): 108 to 386 s each on 16 vCPUs (AMD EPYC, Intel Xeon).", "rev-vdW-DF2 single point on a slab in our DFT code, with a search for lower electronic states, 6 runs (152 to 160 atoms): 42 to 1,105 s each on 16 vCPUs (AMD EPYC, Intel Xeon).", "a search for a fragment's poses with the learned potential PET-MAD (104 atoms): 305 s on 16 vCPUs (AMD EPYC).", "a search for a fragment's poses among spectators with the learned potential PET-MAD (160 atoms): 603 s on 16 vCPUs (AMD EPYC).", "r²SCAN+rVV10 single point on a slab in our DFT code, with a search for lower electronic states, 3 runs (152 to 160 atoms): 225 to 260 s each on 16 vCPUs (AMD EPYC, Intel Xeon).", "optB88-vdW single point on a slab in our DFT code, with a search for lower electronic states, 3 runs (152 to 160 atoms): 59 to 172 s each on 16 vCPUs (AMD EPYC, Intel Xeon).", "RPBE single point on a slab in our DFT code, with a search for lower electronic states, 3 runs (152 to 160 atoms): 35 to 163 s each on 16 vCPUs (AMD EPYC, Intel Xeon).", "rev-vdW-DF2 force constants of an adsorbate by finite differences in our DFT code, 2 runs (160 atoms): 599 to 2,677 s each on 16 vCPUs (AMD EPYC, Intel Xeon)."]}